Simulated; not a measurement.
{"subject": "A step of wet etching: the Si–Si bond of Si(OH)₂–Si on an edge of a ten-atom cage cut from silicon and capped with H, as on a (100) face, attacked in water by HF₂⁻, with 3 further water molecules", "context": "The cluster is a free molecule that stands for one site of silicon, with no lattice to hold it. The etchant is met in buffered and dilute HF. Clusters and etchants are crossed systematically, so this needn't be a workable etch, and one step's rate isn't a film's etch rate.", "cluster_smiles": "O[Si:1]1(O)[SiH]2[SiH2][SiH]3[SiH2][SiH]([SiH2]2)[SiH2][SiH:2]1[SiH2]3", "etchant_smiles": "[F-:3].F", "numbered_atoms": "1 is the centre, 2 leaves it, and 3 or an atom like it attacks. Protons on N, O, S and halogens are free to move, so the names are of the starting forms.", "total_charge": -1, "method": {"search": "A learned potential (OrbMol-v2), with a correction for the solvent that we fitted to DFT, searched at random for the complexes, intermediates and saddles, with protons passing directly or by way of the other molecules. It kept only paths on which the named etchant breaks the named bond, though a water may bind the centre too, and which leave the cluster's other bonds whole. So an attack by another of the molecules, on another bond or on a capping group may be faster. Most of that search ran on a quicker network that we taught to copy the potential, which then refined the lowest. All structures are closed shells, so no path by way of radicals, or of the solid's own electrons and holes, was searched.", "structures_and_vibrations": "B3LYP-D4 in PySCF, in a C-PCM continuum of water with SMD's radii (but at least 2 Å for metals), then converged the lowest candidates, followed each saddle downhill to both its ends by relaxations in short steps, and gave the vibrations, by differences of its forces. Its basis is def2-SVP on H to F, and def2-TZVP on heavier atoms without the main groups' f functions, with diffuse functions on N, chalcogens and halogens. Every structure, vibration and energy here is from DFT or beyond. ", "energies": "Final energies are single points by PySCF, in the def2-TZVPD basis with density fitting, in SMD's continuum of water at 25 °C, with SMD18's radii for Br and I and at least 2 Å for each metal. Elements past Kr have def2's scalar-relativistic core potentials, and there is no other relativity, no spin–orbit coupling and no counterpoise correction. The second continuum is C-PCM, with 1.2 times the van der Waals radii (1.32 Å for H, and at least 2.4 Å for metals) and no surface tensions. The values in a vacuum are on the same structures. There most ions with two or more negative charges don't bind their last electrons, which only the basis holds in. CCSD(T) is a composite estimate of its basis limit in a vacuum, with ωB97M-V's solvation energy added: Hartree–Fock in quadruple zeta, MP2's correlation extrapolated from triple and quadruple zeta (both by PySCF), and Psi4's DLPNO-CCSD(T) less its local MP2 in triple zeta, with its normal cut-offs, but for a tight one on pairs and looser ones on triples. The bases are jun-cc-pV(n+d)Z for H, B to F and Al to Cl, cc-pwCVnZ for the d block, and aug-cc-pwCVnZ less its highest diffuse shell for the heavier p block, with core potentials from Cu on. The d block's outer cores and the heavier p block's d shells are correlated, and other cores are frozen. On 14 small reactions of ours, the local approximation was 0.014 eV (0.6% of their mean size) from canonical CCSD(T) on average, and at most 0.04 eV (3%), and bound every complex a little too weakly.", "charges_and_bond_orders": "Charges, Wiberg's bond orders (both in intrinsic atomic orbitals) and frontier levels are ωB97M-V's in SMD. Atoms are numbered by their lines in that point's own structure, and angles are in degrees.", "free_energies": "A free energy adds to each method's energy the zero-point and thermal terms of a rigid rotor and harmonic oscillator, with Grimme's free-rotor entropy for soft modes, at 1 mol/L. Each state is the lowest arrangement that was found for it, with no symmetry number or entropy of conformers, so values are for one bond. Changes of conformer and of hydrogen bonds, the moves of protons away from an intermediate's centre or within the reactants' and products' complexes, and a metal's uptake of water are all taken to be fast.", "barriers_and_rates": "The barrier is the largest rise in free energy along the path, from the separate reactants, their complex, or any intermediate that is reached before that rise's top. B3LYP-D4, with estimated thermal terms, judges which minima off the path are so reached. But where such a minimum seemed deep enough to raise the barrier, and its way in lay within about 30 kJ/mol of that top, ωB97M-V at 25 °C settles it for all methods. Every method's barrier is along the path that is lowest by ωB97M-V, which needn't be its own lowest. Rates are Eyring's, with no tunnelling or recrossing. The continuum is that of pure water at 25 °C at every temperature, which is a rough stand-in for a hot or concentrated bath, and its own entropy is counted in the energy. Bringing molecules together costs a gas's entropy here, so a barrier from the separate reactants probably grows too fast with temperature, by roughly 15 kJ/mol in 100 K, and these rates give no reliable activation energy."}, "known_errors": "These calculations missed their check against measurements, in every method. On 31 measured rates of molecules in water, ωB97M-V's barriers are 13 kJ/mol (17%) off on average, which is over a hundredfold in rate. It orders 49 of 53 clearly different pairs of molecules' rates rightly, but its differences are about as far off as the measured ones are large. Against 19 etch rates of Si, Ge and their compounds, each taken as one site's barrier, it's 27 kJ/mol (30%) off, and orders only 16 of 21 clear pairs rightly, so it doesn't predict selectivities. Its 22 activation energies are 30 kJ/mol (51%) too low on average. No molecule tested an oxidation, fluoride's attack on Si, or any bond of Si or Ge but Si–O, and nothing tested HfO₂, ZrO₂, a low-k film or any III–V compound but AlN. For Si–Si and Si–H bonds, ωB97M-V's barriers are 4 kJ/mol (5%) off on average against five etch rates of silicon, in baths with no oxidant. In our own tests, three new searches in place of the one, with an earlier and less thorough way of following them up, moved 102 barriers by 4 kJ/mol (6%) on average, 13 of them by over 10, and by at most 26. Converging and vibrating the structures again in a triple-zeta basis on every atom moved 21 smaller cases' barriers by 1.2 kJ/mol (1.4%) on average, and by at most 4. The forces leave out the grid's response. Adding it, on a finer grid, moved 34 structures' free energies by 0.3 kJ/mol on average (0.4% of a typical barrier), and by at most 3.", "separate_reactants": {"about": "The zero of every level is the cluster alone at 1 mol/L, and the etchant together with its waters at 1 mol/L, each in the continuum. The etchant's waters are arranged as in a further search, for forms with fewer hydrogen bonds, whose softer vibrations lower the free energy. ", "cluster": {"centre": "Si2", "centre's_charge": 1.12, "centre's_neighbours": [{"atoms": "Si2–Si11", "group": "SiH(Si)(Si), which leaves", "length_ang": 2.355, "bond_order": 0.9, "charge": -0.06}, {"atoms": "Si2–O1", "group": "OH", "length_ang": 1.664, "bond_order": 0.76, "charge": -0.9, "hydrogen_bonds_accepted": 0, "angle_from_the_leaving_atom": 111}, {"atoms": "Si2–O3", "group": "OH", "length_ang": 1.664, "bond_order": 0.76, "charge": -0.9, "hydrogen_bonds_accepted": 0, "angle_from_the_leaving_atom": 110}, {"atoms": "Si2–Si4", "group": "SiH(Si)(Si)", "length_ang": 2.343, "bond_order": 0.94, "charge": -0.01, "angle_from_the_leaving_atom": 112}], "highest_filled_eV": -8.979, "lowest_empty_eV": 0.361}, "etchant_with_its_waters": {"molecules": "HF₂⁻ + 3 H₂O", "highest_filled_eV": -11.33, "imaginary_modes_counted_as_real_per_cm": ["52i"]}}, "mechanism": "associative: the centre takes a new group, and the bond breaks afterwards", "lowest_path_found": [{"point": "the reactants' complex", "molecules": "Si₁₀H₁₆O₂ + HF₂⁻ + 3 H₂O", "free_energy_at_25_C_kJ_per_mol": {"ωB97M-V": 16.5, "PBE0-D3(BJ)": 11.4, "r²SCAN-D4": 7.6, "LC-ωPBE-D3(BJ)": 19.5, "ωB97M-V in C-PCM": 17.6}, "energy_without_thermal_terms_by_ωB97M-V_kJ_per_mol": -62.7, "centre": "Si2", "centre's_charge": 1.12, "centre's_neighbours": [{"atoms": "Si2–Si11", "group": "SiH(Si)(Si), which leaves", "length_ang": 2.36, "bond_order": 0.89, "charge": -0.07}, {"atoms": "Si2–O1", "group": "OH", "length_ang": 1.661, "bond_order": 0.75, "charge": -0.9, "hydrogen_bonds_accepted": 1, "angle_from_the_leaving_atom": 111}, {"atoms": "Si2–O3", "group": "OH", "length_ang": 1.652, "bond_order": 0.79, "charge": -0.93, "hydrogen_bonds_accepted": 0, "angle_from_the_leaving_atom": 109}, {"atoms": "Si2–Si4", "group": "SiH(Si)(Si)", "length_ang": 2.348, "bond_order": 0.93, "charge": -0.01, "angle_from_the_leaving_atom": 111}]}, {"point": "saddle 1", "what": "Between the two ends of its descents, Si2–F13 forms and H40 moves from O17 to F14.", "unstable_mode_per_cm": "178i", "that_mode_mostly_changes": ["Si2–F13", "F14–H40"], "free_energy_at_25_C_kJ_per_mol": {"ωB97M-V": 60.5, "PBE0-D3(BJ)": 60.5, "r²SCAN-D4": 47.2, "LC-ωPBE-D3(BJ)": 69.6, "ωB97M-V in C-PCM": 55.4}, "energy_without_thermal_terms_by_ωB97M-V_kJ_per_mol": -19.4, "centre": "Si2", "centre's_charge": 1.18, "centre's_neighbours": [{"atoms": "Si2–Si11", "group": "SiH(Si)(Si), which leaves", "length_ang": 2.396, "bond_order": 0.83, "charge": -0.07}, {"atoms": "Si2–O1", "group": "OH", "length_ang": 1.676, "bond_order": 0.74, "charge": -0.9, "hydrogen_bonds_accepted": 0, "angle_from_the_leaving_atom": 94}, {"atoms": "Si2–O3", "group": "OH", "length_ang": 1.671, "bond_order": 0.72, "charge": -0.89, "hydrogen_bonds_accepted": 1, "angle_from_the_leaving_atom": 96}, {"atoms": "Si2–Si4", "group": "SiH(Si)(Si)", "length_ang": 2.354, "bond_order": 0.89, "charge": -0.02, "angle_from_the_leaving_atom": 105}, {"atoms": "Si2–F13", "group": "F", "length_ang": 2.203, "bond_order": 0.2, "charge": -0.68, "hydrogen_bonds_accepted": 1, "angle_from_the_leaving_atom": 173}], "other_changing_bonds": [{"atoms": "F14–H40", "length_ang": 1.169, "bond_order": 0.38}, {"atoms": "O17–H40", "length_ang": 1.181, "bond_order": 0.45}]}, {"point": "intermediate 1", "what": "an adduct", "molecules": "Si₁₀H₁₆O₂F⁻ + HF + 3 H₂O", "free_energy_at_25_C_kJ_per_mol": {"ωB97M-V": 38.2, "PBE0-D3(BJ)": 41.8, "r²SCAN-D4": 30.9, "LC-ωPBE-D3(BJ)": 54.3, "ωB97M-V in C-PCM": 36.4}, "energy_without_thermal_terms_by_ωB97M-V_kJ_per_mol": -49.1, "centre": "Si2", "centre's_charge": 1.3, "centre's_neighbours": [{"atoms": "Si2–Si11", "group": "SiH(Si)(Si), which leaves", "length_ang": 2.465, "bond_order": 0.74, "charge": -0.11}, {"atoms": "Si2–O1", "group": "OH", "length_ang": 1.692, "bond_order": 0.7, "charge": -0.91, "hydrogen_bonds_accepted": 0, "angle_from_the_leaving_atom": 88}, {"atoms": "Si2–O3", "group": "OH", "length_ang": 1.696, "bond_order": 0.68, "charge": -0.88, "hydrogen_bonds_accepted": 1, "angle_from_the_leaving_atom": 89}, {"atoms": "Si2–Si4", "group": "SiH(Si)(Si)", "length_ang": 2.379, "bond_order": 0.84, "charge": -0.07, "angle_from_the_leaving_atom": 99}, {"atoms": "Si2–F13", "group": "F", "length_ang": 1.813, "bond_order": 0.39, "charge": -0.64, "hydrogen_bonds_accepted": 1, "angle_from_the_leaving_atom": 175}]}, {"point": "saddle 2", "what": "Between the two ends of its descents, Si2–Si11 breaks.", "unstable_mode_per_cm": "48i", "that_mode_mostly_changes": ["Si2–Si11"], "free_energy_at_25_C_kJ_per_mol": {"ωB97M-V": 42.9, "PBE0-D3(BJ)": 44.8, "r²SCAN-D4": 34.3, "LC-ωPBE-D3(BJ)": 67.1, "ωB97M-V in C-PCM": 34.7}, "energy_without_thermal_terms_by_ωB97M-V_kJ_per_mol": -40.4, "centre": "Si2", "centre's_charge": 1.45, "centre's_neighbours": [{"atoms": "Si2–Si11", "group": "SiH(Si)(Si), which leaves", "length_ang": 2.986, "bond_order": 0.35, "charge": -0.36}, {"atoms": "Si2–O1", "group": "OH", "length_ang": 1.661, "bond_order": 0.74, "charge": -0.88, "hydrogen_bonds_accepted": 1, "angle_from_the_leaving_atom": 87}, {"atoms": "Si2–O3", "group": "OH", "length_ang": 1.68, "bond_order": 0.7, "charge": -0.86, "hydrogen_bonds_accepted": 1, "angle_from_the_leaving_atom": 84}, {"atoms": "Si2–Si4", "group": "SiH(Si)(Si)", "length_ang": 2.338, "bond_order": 0.9, "charge": -0.03, "angle_from_the_leaving_atom": 87}, {"atoms": "Si2–F13", "group": "F", "length_ang": 1.678, "bond_order": 0.52, "charge": -0.63, "hydrogen_bonds_accepted": 0, "angle_from_the_leaving_atom": 176}]}, {"point": "intermediate 2", "what": "an intermediate with the bond broken and a new group on the centre", "molecules": "Si₁₀H₁₆O₂F⁻ + HF + 3 H₂O", "free_energy_at_25_C_kJ_per_mol": {"ωB97M-V": 28.4, "PBE0-D3(BJ)": 31.6, "r²SCAN-D4": 17.6, "LC-ωPBE-D3(BJ)": 58.6, "ωB97M-V in C-PCM": 21.3}, "energy_without_thermal_terms_by_ωB97M-V_kJ_per_mol": -51.6, "centre": "Si2", "centre's_charge": 1.6, "centre's_neighbours": [{"atoms": "Si2–Si11", "group": "SiH(Si)(Si), which leaves", "length_ang": 4.164, "bond_order": 0, "charge": -0.39}, {"atoms": "Si2–O1", "group": "OH", "length_ang": 1.64, "bond_order": 0.76, "charge": -0.9, "hydrogen_bonds_accepted": 1, "angle_from_the_leaving_atom": 45}, {"atoms": "Si2–O3", "group": "OH", "length_ang": 1.64, "bond_order": 0.76, "charge": -0.91, "hydrogen_bonds_accepted": 1, "angle_from_the_leaving_atom": 108}, {"atoms": "Si2–Si4", "group": "SiH(Si)(Si)", "length_ang": 2.338, "bond_order": 0.9, "charge": -0.08, "angle_from_the_leaving_atom": 79}, {"atoms": "Si2–F13", "group": "F", "length_ang": 1.626, "bond_order": 0.62, "charge": -0.59, "hydrogen_bonds_accepted": 0, "angle_from_the_leaving_atom": 143}]}, {"point": "saddle 3", "what": "Between the two ends of its descents, H18 moves from O1 to Si11, H39 moves from O17 to O1 and H40 moves from F14 to O17.", "unstable_mode_per_cm": "1081i", "that_mode_mostly_changes": ["O1–H18", "Si11–H18"], "free_energy_at_25_C_kJ_per_mol": {"ωB97M-V": 40.1, "PBE0-D3(BJ)": 36.7, "r²SCAN-D4": 14.7, "LC-ωPBE-D3(BJ)": 62.4, "ωB97M-V in C-PCM": 33.9}, "energy_without_thermal_terms_by_ωB97M-V_kJ_per_mol": -28.4, "centre": "Si2", "centre's_charge": 1.59, "centre's_neighbours": [{"atoms": "Si2–Si11", "group": "SiH(Si)(Si), which leaves", "length_ang": 4.163, "bond_order": 0, "charge": -0.2}, {"atoms": "Si2–O1", "group": "OH", "length_ang": 1.608, "bond_order": 0.87, "charge": -0.98, "hydrogen_bonds_accepted": 1, "angle_from_the_leaving_atom": 39}, {"atoms": "Si2–O3", "group": "OH", "length_ang": 1.652, "bond_order": 0.73, "charge": -0.91, "hydrogen_bonds_accepted": 1, "angle_from_the_leaving_atom": 112}, {"atoms": "Si2–Si4", "group": "SiH(Si)(Si)", "length_ang": 2.342, "bond_order": 0.88, "charge": -0.09, "angle_from_the_leaving_atom": 81}, {"atoms": "Si2–F13", "group": "F", "length_ang": 1.635, "bond_order": 0.6, "charge": -0.6, "hydrogen_bonds_accepted": 0, "angle_from_the_leaving_atom": 140}], "other_changing_bonds": [{"atoms": "O1–H18", "length_ang": 1.264, "bond_order": 0.36}, {"atoms": "Si11–H18", "length_ang": 1.833, "bond_order": 0.55}, {"atoms": "F14–H40", "length_ang": 1.076, "bond_order": 0.47}, {"atoms": "O17–H40", "length_ang": 1.294, "bond_order": 0.35}]}, {"point": "the products' complex", "molecules": "Si₁₀H₁₇O₂F + F⁻ + 3 H₂O", "free_energy_at_25_C_kJ_per_mol": {"ωB97M-V": -74.2, "PBE0-D3(BJ)": -50.2, "r²SCAN-D4": -74.7, "LC-ωPBE-D3(BJ)": -51.0, "ωB97M-V in C-PCM": -76.1}, "energy_without_thermal_terms_by_ωB97M-V_kJ_per_mol": -153.1, "centre": "Si2", "centre's_charge": 1.6, "centre's_neighbours": [{"atoms": "Si2–Si11", "group": "SiH₂(Si)(Si), which leaves", "length_ang": 4.28, "bond_order": 0, "charge": 0.22}, {"atoms": "Si2–O1", "group": "OH", "length_ang": 1.628, "bond_order": 0.8, "charge": -0.93, "hydrogen_bonds_accepted": 0}, {"atoms": "Si2–O3", "group": "OH", "length_ang": 1.625, "bond_order": 0.81, "charge": -0.92, "hydrogen_bonds_accepted": 1}, {"atoms": "Si2–Si4", "group": "SiH(Si)(Si)", "length_ang": 2.338, "bond_order": 0.9, "charge": -0.06}, {"atoms": "Si2–F13", "group": "F", "length_ang": 1.639, "bond_order": 0.59, "charge": -0.6, "hydrogen_bonds_accepted": 0}]}], "barrier": {"at_25_C_kJ_per_mol": {"ωB97M-V": 60.5, "PBE0-D3(BJ)": 60.5, "r²SCAN-D4": 47.2, "LC-ωPBE-D3(BJ)": 69.6, "ωB97M-V in C-PCM": 55.4}, "range_over_the_methods_kJ_per_mol": 22.4, "that_range_as_percent_of_ωB97M-V's_barrier": 37, "by_ωB97M-V_it_runs": "from the separate reactants to saddle 1", "its_parts_by_ωB97M-V_kJ_per_mol": {"energy_in_a_vacuum": -115.4, "the_continuum": 95.9, "zero_point_energy": 11.2, "thermal_enthalpy": -8.5, "minus_T_times_entropy": 77.2}, "the_same_rise_by_the_structures'_B3LYP-D4_kJ_per_mol": 66.4}, "rates": [{"celsius": 25, "barrier_by_ωB97M-V_kJ_per_mol": 60.5, "log10_of_the_rate_per_second_with_1_mol_per_L_of_etchant": {"ωB97M-V": 2.2, "PBE0-D3(BJ)": 2.2, "r²SCAN-D4": 4.5, "LC-ωPBE-D3(BJ)": 0.6, "ωB97M-V in C-PCM": 3.1}, "log10_of_the_dilute_rate_constant_from_the_separate_reactants_by_ωB97M-V_L_per_mol_s": 2.2}, {"celsius": 80, "barrier_by_ωB97M-V_kJ_per_mol": 74.2, "log10_of_the_rate_per_second_with_1_mol_per_L_of_etchant": {"ωB97M-V": 1.9, "PBE0-D3(BJ)": 1.9, "r²SCAN-D4": 3.9, "LC-ωPBE-D3(BJ)": 0.5, "ωB97M-V in C-PCM": 2.6}}], "another_path": {"mechanism": "associative: the centre takes a new group, and the bond breaks afterwards", "points": ["the reactants' complex", {"point": "saddle 4", "what": "Between the two ends of its descents, Si2–F13 forms and H34 moves from F14 to O1.", "unstable_mode_per_cm": "107i", "that_mode_mostly_changes": ["Si2–F13"], "free_energy_at_25_C_kJ_per_mol": {"ωB97M-V": 67.1, "PBE0-D3(BJ)": 76.5, "r²SCAN-D4": 66.9, "LC-ωPBE-D3(BJ)": 74.4, "ωB97M-V in C-PCM": 70.7}, "energy_without_thermal_terms_by_ωB97M-V_kJ_per_mol": -10.8, "centre": "Si2", "centre's_charge": 1.1, "centre's_neighbours": [{"atoms": "Si2–Si11", "group": "SiH(Si)(Si), which leaves", "length_ang": 2.344, "bond_order": 0.92, "charge": -0.01}, {"atoms": "Si2–O1", "group": "OH", "length_ang": 1.706, "bond_order": 0.66, "charge": -0.84, "hydrogen_bonds_accepted": 1, "angle_from_the_leaving_atom": 100}, {"atoms": "Si2–O3", "group": "OH", "length_ang": 1.677, "bond_order": 0.72, "charge": -0.88, "hydrogen_bonds_accepted": 1, "angle_from_the_leaving_atom": 120}, {"atoms": "Si2–Si4", "group": "SiH(Si)(Si)", "length_ang": 2.345, "bond_order": 0.92, "charge": -0.01, "angle_from_the_leaving_atom": 113}, {"atoms": "Si2–F13", "group": "F", "length_ang": 2.497, "bond_order": 0.12, "charge": -0.73, "hydrogen_bonds_accepted": 1, "angle_from_the_leaving_atom": 80}], "other_changing_bonds": [{"atoms": "O1–H34", "length_ang": 1.422, "bond_order": 0.25}, {"atoms": "F14–H34", "length_ang": 1.009, "bond_order": 0.56}]}, {"point": "intermediate 3", "what": "an adduct", "molecules": "Si₁₀H₁₇O₂F + F⁻ + 3 H₂O", "free_energy_at_25_C_kJ_per_mol": {"ωB97M-V": 40.7, "PBE0-D3(BJ)": 48.7, "r²SCAN-D4": 38.1, "LC-ωPBE-D3(BJ)": 49.9, "ωB97M-V in C-PCM": 38.4}, "energy_without_thermal_terms_by_ωB97M-V_kJ_per_mol": -50.2, "centre": "Si2", "centre's_charge": 1.16, "centre's_neighbours": [{"atoms": "Si2–Si11", "group": "SiH(Si)(Si), which leaves", "length_ang": 2.359, "bond_order": 0.9, "charge": -0.03}, {"atoms": "Si2–O1", "group": "OH₂", "length_ang": 1.955, "bond_order": 0.39, "charge": -0.74, "hydrogen_bonds_accepted": 0, "angle_from_the_leaving_atom": 89}, {"atoms": "Si2–O3", "group": "OH", "length_ang": 1.694, "bond_order": 0.71, "charge": -0.87, "hydrogen_bonds_accepted": 1, "angle_from_the_leaving_atom": 124}, {"atoms": "Si2–Si4", "group": "SiH(Si)(Si)", "length_ang": 2.359, "bond_order": 0.9, "charge": -0.03, "angle_from_the_leaving_atom": 113}, {"atoms": "Si2–F14", "group": "F", "length_ang": 1.746, "bond_order": 0.46, "charge": -0.65, "hydrogen_bonds_accepted": 0, "angle_from_the_leaving_atom": 92}]}, {"point": "saddle 5", "what": "Between the two ends of its descents, Si2–Si11 breaks and H34 moves from O1 to F14.", "unstable_mode_per_cm": "78i", "that_mode_mostly_changes": ["Si2–Si11"], "free_energy_at_25_C_kJ_per_mol": {"ωB97M-V": 54.3, "PBE0-D3(BJ)": 59.6, "r²SCAN-D4": 50.5, "LC-ωPBE-D3(BJ)": 80.7, "ωB97M-V in C-PCM": 49.8}, "energy_without_thermal_terms_by_ωB97M-V_kJ_per_mol": -22.2, "centre": "Si2", "centre's_charge": 1.45, "centre's_neighbours": [{"atoms": "Si2–Si11", "group": "SiH(Si)(Si), which leaves", "length_ang": 2.988, "bond_order": 0.34, "charge": -0.34}, {"atoms": "Si2–O1", "group": "OH", "length_ang": 1.714, "bond_order": 0.62, "charge": -0.84, "hydrogen_bonds_accepted": 1, "angle_from_the_leaving_atom": 172}, {"atoms": "Si2–O3", "group": "OH", "length_ang": 1.656, "bond_order": 0.76, "charge": -0.89, "hydrogen_bonds_accepted": 0, "angle_from_the_leaving_atom": 85}, {"atoms": "Si2–Si4", "group": "SiH(Si)(Si)", "length_ang": 2.334, "bond_order": 0.9, "charge": -0.04, "angle_from_the_leaving_atom": 87}, {"atoms": "Si2–F13", "group": "F", "length_ang": 1.657, "bond_order": 0.56, "charge": -0.58, "hydrogen_bonds_accepted": 1, "angle_from_the_leaving_atom": 77}], "other_changing_bonds": [{"atoms": "O1–H34", "length_ang": 1.384, "bond_order": 0.28}, {"atoms": "F14–H34", "length_ang": 1.024, "bond_order": 0.54}]}, "intermediate 2", "saddle 3", "the products' complex"], "barrier_at_25_C_kJ_per_mol": {"ωB97M-V": 67.1, "PBE0-D3(BJ)": 76.5, "r²SCAN-D4": 66.9, "LC-ωPBE-D3(BJ)": 80.7, "ωB97M-V in C-PCM": 70.7}}, "net_reaction": {"about": "That bond's reaction with the neutral reagent, between separate molecules in the continuum with no explicit water, each at 1 mol/L but for water, which is pure. Against eight measured equilibria, ωB97M-V's net reactions are 28 kJ/mol (109%) too favourable for the four in which HF replaces a borate's OH, and 6 (47%) off on average for the rest. Against the NBS tables (Wagman et al., J. Phys. Chem. Ref. Data 11, Suppl. 2, 1982), ωB97M-V in SMD hydrates a lone HF 14 kJ/mol (43%) too weakly, and a water 4 kJ/mol (16%) too strongly, which by itself makes the side with HF too high.", "smiles": "F + O[Si]1(O)[SiH]2[SiH2][SiH]3[SiH2][SiH]([SiH2]2)[SiH2][SiH]1[SiH2]3 >> O[Si](O)(F)[SiH]1[SiH2][SiH]2[SiH2][SiH2][SiH2][SiH]([SiH2]2)[SiH2]1", "free_energy_at_25_C_kJ_per_mol": {"ωB97M-V": -111.2, "PBE0-D3(BJ)": -87.9, "r²SCAN-D4": -109.1, "LC-ωPBE-D3(BJ)": -92.9, "CCSD(T)": -101.7, "ωB97M-V in C-PCM": -108.2}, "energy_without_thermal_terms_by_ωB97M-V_kJ_per_mol": -145.4}, "other_saddles_or_held_points": {"about": "These are the structures' own B3LYP-D4 energies, with no thermal terms, above the reactants' complex. None is on the paths above.", "list": [{"between": ["intermediate 3", "intermediate 1"], "is_a_saddle": true, "energy_kJ_per_mol": 45.6, "changing_bonds_ang": ["O–H 1.27", "F–H 1.25", "O–H 1.15", "O–H 1.12"]}]}, "starts_in_the_search": 9856, "series": ["A bond on an edge of a ten-atom cage cut from silicon and capped with H, as on a (100) face, in which what changes is the centre's groups", "Si–Si bonds of a centre with OH in cages cut from silicon, in which what changes is the site", "M(OH)₂–M′ in a ten-atom cage, as on a (100) face, in which what changes is the elements", "Si(OH)₂–Si on an edge of a ten-atom cage cut from silicon and capped with H, as on a (100) face with each etchant"], "structures_ang": {"the separate cluster": ["O 3.555 0.359 -0.351", "Si 2.045 0.842 -0.855", "O 2.138 2.064 -1.981", "Si 0.986 1.760 1.022", "Si -1.147 2.486 0.368", "Si -2.376 0.683 -0.498", "Si -2.572 -0.973 1.155", "Si -0.442 -1.725 1.794", "Si 0.789 0.082 2.650", "Si 0.649 -2.627 -0.079", "Si 0.848 -0.983 -1.741", "Si -1.282 -0.225 -2.367", "H 4.084 -0.214 -0.927", "H 2.368 1.843 -2.897", "H 1.786 2.905 1.550", "H -1.023 3.558 -0.659", "H -1.868 3.056 1.539", "H -3.735 1.155 -0.897", "H -3.371 -2.116 0.630", "H -3.288 -0.421 2.339", "H -0.577 -2.775 2.846", "H 0.098 0.624 3.853", "H 2.142 -0.377 3.068", "H -0.129 -3.788 -0.594", "H 2.000 -3.118 0.308", "H 1.570 -1.532 -2.928", "H -2.090 -1.351 -2.914", "H -1.156 0.807 -3.433"], "the reactants' complex": ["O -0.017 1.046 -2.377", "Si 0.375 1.213 -0.771", "O 0.476 2.801 -0.329", "Si 2.517 0.313 -0.436", "Si 3.083 0.817 1.787", "Si 1.520 -0.142 3.254", "Si 1.566 -2.470 2.961", "Si 0.993 -3.005 0.748", "Si 2.545 -2.015 -0.708", "Si -1.162 -2.193 0.296", "Si -1.224 0.134 0.588", "Si -0.656 0.625 2.812", "F -3.509 3.157 -1.463", "F -2.421 1.821 -2.986", "O -1.803 3.959 0.458", "O -0.284 -1.421 -3.655", "O -3.050 -0.816 -3.357", "H -0.925 1.364 -2.644", "H -0.360 3.258 -0.029", "H 3.497 0.951 -1.364", "H 4.435 0.281 2.111", "H 3.125 2.294 1.978", "H 1.893 0.188 4.661", "H 2.926 -2.993 3.271", "H 0.606 -3.119 3.898", "H 1.017 -4.486 0.569", "H 2.220 -2.378 -2.115", "H 3.909 -2.536 -0.410", "H -1.556 -2.561 -1.090", "H -2.129 -2.841 1.228", "H -2.596 0.640 0.296", "H -1.598 -0.030 3.763", "H -0.735 2.095 3.040", "H -3.005 2.534 -2.169", "H -2.085 3.578 1.304", "H -2.480 3.668 -0.196", "H -0.066 -0.593 -3.171", "H 0.013 -2.136 -3.072", "H -2.920 0.145 -3.207", "H -2.135 -1.149 -3.474"], "saddle 1": ["O 0.777 -2.065 -1.506", "Si 0.141 -1.034 -0.349", "O 0.016 -1.599 1.219", "Si -1.432 0.614 -0.943", "Si -1.635 2.165 0.811", "Si 0.382 3.295 1.205", "Si 0.992 4.440 -0.751", "Si 1.276 2.915 -2.513", "Si -0.750 1.788 -2.860", "Si 2.913 1.343 -1.925", "Si 2.192 0.162 -0.031", "Si 2.045 1.724 1.713", "F -1.593 -2.336 -0.739", "F -3.122 -4.324 2.106", "O -2.381 -1.786 2.449", "O 0.821 -4.196 1.603", "O -1.551 -4.551 0.375", "H 0.098 -2.678 -1.834", "H -0.897 -1.717 1.597", "H -2.806 0.103 -1.216", "H -2.698 3.158 0.480", "H -2.066 1.466 2.056", "H 0.208 4.272 2.321", "H 2.259 5.192 -0.523", "H -0.058 5.436 -1.108", "H 1.663 3.652 -3.752", "H -1.805 2.772 -3.240", "H -0.602 0.846 -4.007", "H 4.206 2.047 -1.685", "H 3.128 0.419 -3.076", "H 3.292 -0.788 0.336", "H 1.700 1.049 2.998", "H 3.337 2.438 1.932", "H -3.021 -1.213 1.999", "H -2.739 -2.702 2.352", "H 0.683 -3.223 1.502", "H 1.605 -4.398 1.070", "H -0.651 -4.565 0.804", "H -1.583 -3.646 -0.115", "H -2.344 -4.470 1.246"], "intermediate 1": ["O -0.497 -2.223 2.286", "Si -0.569 -0.686 1.582", "O -1.996 0.222 1.704", "Si 1.433 0.217 0.668", "Si 1.297 1.509 -1.289", "Si 0.377 0.318 -3.083", "Si 1.828 -1.464 -3.554", "Si 1.996 -2.848 -1.667", "Si 2.842 -1.587 0.123", "Si -0.163 -3.598 -1.147", "Si -1.457 -1.767 -0.448", "Si -1.712 -0.498 -2.407", "F -0.014 -0.001 3.166", "F -2.700 1.964 3.898", "O -0.382 3.990 1.493", "O -0.384 2.573 3.765", "O -2.299 2.524 0.224", "H -0.161 -2.215 3.196", "H -2.146 0.709 2.537", "H 2.207 1.056 1.638", "H 2.680 1.939 -1.655", "H 0.517 2.758 -1.060", "H 0.265 1.205 -4.280", "H 1.318 -2.252 -4.713", "H 3.168 -0.934 -3.939", "H 2.920 -3.984 -1.968", "H 3.015 -2.477 1.308", "H 4.203 -1.092 -0.239", "H -0.714 -4.295 -2.349", "H -0.067 -4.631 -0.074", "H -2.823 -2.343 -0.195", "H -2.318 -1.281 -3.525", "H -2.611 0.677 -2.192", "H -1.714 2.284 3.877", "H 0.440 3.958 0.981", "H -1.042 3.485 0.951", "H -0.298 3.107 2.926", "H -0.040 1.676 3.543", "H -2.206 1.636 0.645", "H -2.193 2.368 -0.726"], "saddle 2": ["O 0.130 -0.890 2.211", "Si -1.135 -0.606 1.173", "O -1.995 0.815 1.425", "Si -1.367 -1.820 -0.812", "Si -2.379 -0.551 -2.513", "Si -0.903 0.821 -3.710", "Si 0.834 -0.524 -4.533", "Si 2.052 -1.420 -2.740", "Si 0.638 -2.827 -1.512", "Si 2.703 0.288 -1.277", "Si 0.733 1.164 -0.342", "Si -0.057 2.388 -2.187", "F -2.222 -1.512 2.073", "F 1.539 1.032 5.195", "O -2.474 1.382 4.103", "O 2.410 0.532 2.623", "O -0.438 -0.246 4.812", "H 0.963 -0.356 2.180", "H -1.645 1.600 0.978", "H -2.310 -2.963 -0.571", "H -3.041 -1.512 -3.444", "H -3.464 0.278 -1.912", "H -1.638 1.437 -4.856", "H 0.287 -1.615 -5.391", "H 1.738 0.292 -5.395", "H 3.198 -2.222 -3.269", "H 1.361 -3.347 -0.314", "H 0.264 -4.015 -2.335", "H 3.578 -0.343 -0.241", "H 3.585 1.248 -2.013", "H 1.303 2.281 0.516", "H -1.200 3.278 -1.811", "H 0.918 3.274 -2.898", "H -3.356 1.062 4.346", "H -2.399 1.220 3.134", "H 2.423 1.367 2.129", "H 2.193 0.789 3.545", "H -0.263 -0.626 3.913", "H -1.214 0.360 4.662", "H 0.649 0.486 5.058"], "intermediate 2": ["O -0.027 -0.683 2.218", "Si -1.417 -1.164 1.492", "O -2.600 -0.037 1.640", "Si -1.184 -1.988 -0.683", "Si -1.687 -0.330 -2.275", "Si 0.180 0.746 -3.192", "Si 1.565 -0.954 -4.024", "Si 2.527 -2.075 -2.204", "Si 0.842 -3.157 -0.973", "Si 3.644 -0.505 -0.863", "Si 2.038 0.801 0.250", "Si 1.290 2.060 -1.592", "F -1.965 -2.368 2.438", "F -0.335 3.246 2.814", "O -2.057 2.431 0.860", "O -3.061 0.785 4.285", "O -0.400 1.264 4.144", "H 0.661 -0.238 1.601", "H -2.409 0.888 1.295", "H -2.283 -2.998 -0.782", "H -2.437 -1.008 -3.372", "H -2.624 0.649 -1.654", "H -0.319 1.575 -4.333", "H 0.784 -1.884 -4.891", "H 2.647 -0.372 -4.870", "H 3.434 -3.150 -2.713", "H 1.354 -3.533 0.376", "H 0.490 -4.432 -1.665", "H 4.474 -1.299 0.098", "H 4.643 0.172 -1.754", "H 2.953 1.851 0.860", "H 0.272 3.083 -1.178", "H 2.313 2.847 -2.356", "H -1.618 2.498 -0.002", "H -1.407 2.786 1.507", "H -3.338 0.046 4.849", "H -3.059 0.423 3.371", "H -1.364 1.110 4.343", "H -0.172 0.531 3.520", "H -0.350 2.383 3.412"], "saddle 3": ["O 0.006 -0.550 2.129", "Si -1.360 -1.149 1.528", "O -2.641 -0.119 1.698", "Si -1.229 -1.999 -0.651", "Si -1.702 -0.355 -2.264", "Si 0.173 0.770 -3.107", "Si 1.611 -0.881 -3.950", "Si 2.487 -2.106 -2.153", "Si 0.747 -3.222 -1.035", "Si 3.636 -0.625 -0.741", "Si 2.100 0.817 0.306", "Si 1.255 2.085 -1.490", "F -1.834 -2.399 2.470", "F -0.424 3.314 2.563", "O -2.264 2.371 0.809", "O -2.904 0.769 4.349", "O -0.287 1.379 3.924", "H 0.852 -0.023 1.352", "H -2.521 0.801 1.323", "H -2.352 -2.982 -0.738", "H -2.377 -1.037 -3.406", "H -2.685 0.609 -1.693", "H -0.303 1.628 -4.235", "H 0.872 -1.768 -4.894", "H 2.728 -0.255 -4.714", "H 3.403 -3.163 -2.681", "H 1.242 -3.745 0.271", "H 0.370 -4.409 -1.856", "H 4.376 -1.450 0.264", "H 4.689 0.038 -1.572", "H 2.983 1.817 1.020", "H 0.246 3.083 -1.017", "H 2.288 2.880 -2.225", "H -1.901 2.418 -0.089", "H -1.574 2.771 1.386", "H -3.075 0.032 4.955", "H -2.955 0.378 3.448", "H -1.213 1.205 4.239", "H -0.115 0.626 3.281", "H -0.348 2.446 3.194"], "the products' complex": ["O -1.552 2.047 -0.728", "Si -2.347 0.637 -0.899", "O -2.749 -0.068 0.508", "Si -1.203 -0.741 -2.402", "Si -0.187 -2.682 -1.543", "Si 1.981 -2.465 -0.656", "Si 3.292 -1.166 -2.106", "Si 2.321 0.960 -2.326", "Si 0.327 0.645 -3.521", "Si 2.145 1.991 -0.220", "Si 1.216 0.655 1.473", "Si 2.166 -1.486 1.468", "F -3.755 0.997 -1.657", "F -2.896 1.242 2.626", "O -1.659 -2.205 2.047", "O -1.457 -0.324 4.133", "O -1.591 3.240 1.648", "H -0.239 0.502 1.267", "H -2.840 0.477 1.372", "H -2.210 -1.215 -3.396", "H -0.042 -3.593 -2.716", "H -1.098 -3.354 -0.579", "H 2.548 -3.845 -0.590", "H 4.674 -1.059 -1.560", "H 3.379 -1.809 -3.448", "H 3.215 1.816 -3.163", "H 0.703 0.013 -4.818", "H -0.324 1.948 -3.831", "H 3.542 2.316 0.191", "H 1.409 3.279 -0.335", "H 1.434 1.322 2.786", "H 3.622 -1.383 1.771", "H 1.547 -2.344 2.515", "H -1.554 2.542 0.143", "H -1.548 -1.640 2.843", "H -2.004 -1.578 1.380", "H -1.974 -0.543 4.922", "H -2.024 0.314 3.617", "H -2.114 2.529 2.120", "H -2.154 4.028 1.662"], "saddle 4": ["O -0.531 2.082 1.012", "Si 0.002 0.469 1.175", "O 0.050 0.353 2.847", "Si 2.085 0.416 0.099", "Si 1.810 1.668 -1.870", "Si 0.090 0.723 -3.161", "Si 0.747 -1.462 -3.723", "Si 1.018 -2.746 -1.773", "Si 2.720 -1.753 -0.503", "Si -1.062 -2.802 -0.697", "Si -1.674 -0.646 -0.028", "Si -1.948 0.619 -1.991", "F 0.556 -1.891 1.773", "F -2.751 2.723 1.765", "O -2.516 0.791 3.945", "O 1.272 3.998 1.468", "O -1.476 -2.677 3.184", "H 0.130 2.806 1.199", "H 0.352 -0.558 3.041", "H 3.130 1.060 0.951", "H 1.491 3.087 -1.543", "H 3.059 1.672 -2.683", "H -0.091 1.520 -4.411", "H 2.022 -1.414 -4.493", "H -0.282 -2.087 -4.602", "H 1.422 -4.128 -2.170", "H 3.917 -1.656 -1.393", "H 3.124 -2.584 0.659", "H -1.105 -3.809 0.393", "H -2.049 -3.255 -1.726", "H -2.964 -0.662 0.723", "H -2.422 1.997 -1.682", "H -2.960 -0.006 -2.892", "H -1.828 2.481 1.437", "H -1.598 0.602 3.652", "H -2.819 1.459 3.305", "H 1.734 4.177 0.633", "H 1.967 3.685 2.069", "H -1.924 -1.845 3.396", "H -0.700 -2.406 2.616"], "intermediate 3": ["O -0.260 -0.355 1.532", "Si -0.055 -1.489 -0.047", "O -0.234 -2.801 1.010", "Si -1.909 -0.411 -1.029", "Si -1.982 1.843 -0.386", "Si 0.060 2.879 -0.909", "Si 0.365 2.756 -3.234", "Si 0.462 0.507 -3.903", "Si -1.596 -0.484 -3.352", "Si 2.298 -0.494 -2.828", "Si 1.997 -0.419 -0.503", "Si 1.906 1.845 0.110", "F 1.289 -0.377 3.461", "F 0.127 -2.573 -1.404", "O -2.452 -0.605 3.002", "O -0.725 -0.524 5.108", "O 1.676 -2.974 3.096", "H -1.138 -0.436 2.008", "H -0.233 -3.649 0.540", "H -3.200 -1.076 -0.676", "H -2.282 1.987 1.066", "H -3.057 2.565 -1.127", "H 0.009 4.316 -0.502", "H -0.758 3.444 -3.932", "H 1.624 3.457 -3.615", "H 0.662 0.451 -5.383", "H -2.665 0.279 -4.060", "H -1.650 -1.883 -3.859", "H 2.475 -1.892 -3.308", "H 3.519 0.264 -3.232", "H 3.155 -1.078 0.173", "H 3.132 2.555 -0.358", "H 1.841 2.016 1.587", "H 0.441 -0.364 2.289", "H -1.938 -0.578 3.851", "H -2.990 0.201 3.001", "H -0.656 -1.363 5.589", "H 0.091 -0.482 4.534", "H 1.023 -3.046 2.371", "H 1.628 -2.012 3.318"], "saddle 5": ["O -1.125 2.082 1.967", "Si -0.079 1.529 0.726", "O 0.944 2.824 0.867", "Si 0.369 -0.631 1.490", "Si 2.668 -1.065 1.701", "Si 3.734 -1.817 -0.249", "Si 2.472 -3.547 -1.206", "Si 0.351 -2.743 -1.807", "Si -0.773 -2.213 0.178", "Si 0.540 -0.763 -3.046", "Si 1.567 0.840 -1.670", "Si 3.771 0.027 -1.693", "F -1.169 1.668 -0.513", "F -2.085 4.289 2.013", "O -3.211 0.466 2.466", "O -4.542 3.641 0.751", "O -3.875 1.023 -0.134", "H -1.860 1.459 2.224", "H 1.700 2.809 0.262", "H -0.202 -0.776 2.870", "H 2.805 -2.080 2.787", "H 3.339 0.175 2.187", "H 5.087 -2.336 0.119", "H 2.341 -4.693 -0.259", "H 3.180 -4.063 -2.414", "H -0.403 -3.821 -2.518", "H -0.945 -3.437 1.013", "H -2.140 -1.693 -0.113", "H -0.853 -0.362 -3.417", "H 1.215 -1.085 -4.344", "H 1.655 2.014 -2.626", "H 4.370 -0.388 -3.002", "H 4.737 1.010 -1.110", "H -1.653 3.360 1.997", "H -2.970 -0.462 2.612", "H -3.561 0.504 1.545", "H -4.362 2.737 0.420", "H -3.712 3.908 1.190", "H -2.973 1.132 -0.489", "H -4.351 0.478 -0.778"]}, "run_times": ["search by a learned potential (OrbMol-v2) plus a model of solvation (40 atoms): 1,311 s on 32 vCPUs (AMD EPYC).", "convergence of saddles, with the descents to their ends, by B3LYP-D4 in C-PCM water, in PySCF, 6 runs (40 atoms): 1,094 to 2,982 s each on 32 vCPUs (AMD EPYC, Intel Xeon).", "relaxation of the lowest candidates by B3LYP-D4 in C-PCM water, in PySCF, 5 runs (40 atoms): 1,367 to 2,047 s each on 32 vCPUs (AMD EPYC, Intel Xeon).", "vibrations by B3LYP-D4 in C-PCM water, in PySCF, 32 runs (28 to 40 atoms): 949 to 1,730 s each on 32 vCPUs (AMD EPYC, Intel Xeon).", "def2-TZVPD single points in PySCF, in four functionals in SMD water, and in ωB97M-V also in C-PCM and a vacuum, 12 runs (40 atoms): 957 to 1,701 s each on 16 vCPUs (AMD EPYC, Intel Xeon).", "search by a learned potential (OrbMol-v2) plus a model of solvation, 4 runs (12 to 30 atoms): 92 to 809 s each on 16 vCPUs (AMD EPYC).", "relaxation of the lowest candidates by B3LYP-D4 in C-PCM water, in PySCF, 2 runs (28 to 30 atoms): 405 to 910 s each on 16 vCPUs (AMD EPYC).", "relaxation of the lowest candidates by B3LYP-D4 in C-PCM water, in PySCF, 5 runs (2 to 12 atoms): 12 to 130 s each on 4 vCPUs (AMD EPYC, Intel Xeon).", "vibrations by B3LYP-D4 in C-PCM water, in PySCF, 4 runs (2 to 12 atoms): 7 to 189 s each on 4 vCPUs (AMD EPYC, Intel Xeon).", "def2-TZVPD single points in PySCF, in four functionals in SMD water, and in ωB97M-V also in C-PCM and a vacuum, 3 runs (2 to 12 atoms): 11 to 122 s each on 4 vCPUs (AMD EPYC, Intel Xeon).", "search by a learned potential (OrbMol-v2) plus a model of solvation (2 atoms): 11 s on 4 vCPUs (AMD EPYC).", "def2-TZVPD single points in PySCF, in four functionals in SMD water, and in ωB97M-V also in C-PCM and a vacuum, 2 runs (28 to 30 atoms): 810 to 991 s each on 8 vCPUs (AMD EPYC, Intel Xeon)."]}